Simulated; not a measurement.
{"formula": "Y4Mg2C", "space_group": "Cmmm", "property": "Bader charges", "method": {"name": "r²SCAN, with Bader's analysis of the density", "program": "our DFT code", "known_error": "In our tests on over 100 crystals, our DFT code's and VASP's mean charges of an element differed by 0.01 e in the median, and by about 0.3 e at most, in perchlorates, where our DFT code's match a calculation with all the electrons."}, "notes": ["Sites are numbered by element in the order of the structure's list, and are given only where an element's atoms differ by 0.05 e or more.", "A Bader charge is not an oxidation state: in a salt it's usually smaller, and in an alloy it also counts how the atoms share the space.", "Our own script averages the atoms' charges, and gives any maximum of the density on a bond between two like atoms of a non-metal or metalloid to those atoms.", "Electrons between the atoms, as in an electride, count as an atom's unless the density has a maximum there."], "values": {"mean_charges_e": {"Y": 1.23, "Mg": -1.22, "C": -2.49}, "charges_of_unlike_sites_e": {"Y1": 1.38, "Y2": 1.32, "Y3": 1.12}, "mean_basin_volumes_Å3": {"Y": 21.6, "Mg": 36.6, "C": 21.1}}, "structure": {"cell": {"a": 4.98, "b": 14.435, "c": 5.033}, "sites": [["Y", "2a", 0, 0, 0], ["Y", "2c", 0.5, 0, 0.5], ["Y", "4i", 0, 0.3342, 0], ["Mg", "4j", 0, 0.1741, 0.5], ["C", "2b", 0.5, 0, 0]], "relaxed_in": "r²SCAN", "starting_structure": "a calculated one from the Open Quantum Materials Database"}, "ground_state": {"method": "r²SCAN", "program": "our DFT code", "energy_above_hull_meV_per_atom": 0, "magnetic_order": "none"}, "run_times": {"this_property": ["Our DFT code, r²SCAN single point with Bader charges (7 atoms, 480 k-points): 21 s on 4 vCPUs (AMD EPYC)."]}}